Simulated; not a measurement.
{"formula": "NaVOF4·H2O", "space_group": "Pna2_1", "property": "relaxed structure and formation energy", "method": {"name": "r²SCAN", "program": "dft", "known_error": "On oxides and halides in our tests, it missed measured formation enthalpies by 0.07 eV per atom and volumes by 1% on average. Its competing phases and elements may have used any of our builds. Put on one zero, their energies agreed within 0.13 meV per atom in nine of ten, but about one magnetic run in fifty ended in another state."}, "notes": ["The hull is built from a list of measured and predicted phases of these elements, in the same method. Most of those were relaxed by a learned potential and then loosely by DFT, which in a few left the potential's cell as it was.", "In our tests the cohesive energies of 22 transition metals missed by 0.4 eV per atom on average, and a compound carries its elements' errors in proportion.", "The formation energy leaves out zero-point energy, which matters with so much hydrogen.", "A label such as O1 counts that element's sites, in the structure's order.", "Our list of phases has no other structure of this formula, so none was compared.", "In a chromate or an alkali metal's vanadate, the gap in r²SCAN can be too wide, as four were by 15 to 23% in our tests."], "caution": "Some of these results are doubtful; see the notes after them.", "structure": {"cell": {"a": 9.811, "b": 9.533, "c": 4.893}, "sites": [["Na", "4a", 0.1246, 0.0956, 0], ["V", "4a", 0.111, 0.7278, 0.0337], ["O", "4a", 0.0156, 0.6156, 0.1709], ["O", "4a", 0.251, 0.9034, 0.8175], ["H", "4a", 0.1559, 0.403, 0.3828], ["H", "4a", 0.2561, 0.8879, 0.6218], ["F", "4a", -0.0196, 0.2421, 0.2185], ["F", "4a", 0.0317, 0.8917, 0.1588], ["F", "4a", 0.2294, 0.6145, 0.8577], ["F", "4a", 0.2596, 0.2577, 0.7954]], "relaxed_in": "r²SCAN", "before_relaxation": {"source": "a measured one from the Crystallography Open Database", "space_group": "Pna2_1", "cell": {"a": 9.96, "b": 9.442, "c": 4.819}, "sites": [["Na", "4a", 0.1282, 0.0894, 0], ["V", "4a", 0.1065, 0.7188, 0.0294], ["O", "4a", 0.0309, 0.6078, 0.2151], ["O", "4a", 0.2239, 0.89, 0.7624], ["H", "4a", 0.203, 0.374, 0.2865], ["H", "4a", 0.219, 0.882, 0.6025], ["F", "4a", 0.019, 0.2555, 0.2581], ["F", "4a", 0.0431, 0.8858, 0.1901], ["F", "4a", 0.2008, 0.5999, 0.8105], ["F", "4a", 0.2438, 0.2477, 0.742]]}}, "values": {"formation_energy_eV_per_atom": -2.417, "energy_above_hull_meV_per_atom": 0, "cohesive_energy_eV_per_atom": 4.38, "band_gap_eV": 3.53, "gap_is_direct": true, "least_direct_gap_eV": 3.53, "density_g_per_cm3": 2.67, "volume_Å3_per_atom": 11.44, "magnetic_order": "none", "dimensions_of_bonding": 3, "is_polar": true, "nearest_neighbours_Å": {"O–H": 0.97, "V–O": 1.57, "V–F": 1.8, "Na–F": 2.26}, "neighbours": {"Na": "5 F (1 at 2.26, 3 at 2.27 and 1 at 2.28 Å) and 1 O at 2.39 Å [NaF₅O octahedron, angles 71 to 99°]", "V": "2 O at 1.57 and 2.41 Å and 4 F at 1.80 to 1.85 Å [VO₂F₄ octahedron, uneven bonds, angles 78 to 103°]", "O1": "1 V at 1.57 Å", "O2": "2 H at 0.97 Å (106° apart), 1 Na at 2.39 Å and 1 V at 2.41 Å", "H1": "1 O at 0.97 Å, facing 1 O at 2.20 Å (O–H···O 159°)", "H2": "1 O at 0.97 Å, facing 1 F at 2.03 Å (O–H···F 150°)", "F1, F3 and F4": "1 V at 1.80 to 1.83 Å and 1 Na at 2.26 to 2.27 Å", "F2": "1 V at 1.85 Å and 2 Na at 2.27 and 2.28 Å"}, "shortest_distances_of_other_pairs_Å": {"Na–V": 3.51, "Na–Na": 3.91}, "lowest_mixture_of_other_formulas": [{"formula": "NaVOF4", "space_group": "P2_1/c", "share_of_atoms": 0.7, "formation_energy_eV_per_atom": -2.996, "structure_is_by_analogy": true}, {"formula": "H2O", "space_group": "Cmc2_1", "share_of_atoms": 0.3, "formation_energy_eV_per_atom": -1.045, "structure_is_from": "the Materials Project"}], "energy_above_that_mixture_meV_per_atom": -6}, "measured": ["The calculation began from the structure of COD 4340863 (Donakowski et al., Inorganic Chemistry, 2014, doi:10.1021/ic501486x).", "Measured: volume 11.33 Å³/atom (100 K, diffraction)."], "notes_on_the_results": {"notes": ["DFT reaches this structure both by itself and after a learned potential has taken the relaxation's first steps. No distortion of lower symmetry was looked for, except any that an order of spins or orbitals brings, so the crystal may be unstable against one.", "The crystal's relaxation moved far from the starting structure.", "Through its 1 O and 5 F, Na shares an edge with 1 V, and corners with 2 Na (Na–F–Na 118°) and 4 V. Through its 2 O and 4 F, V shares an edge with 1 Na, and corners with 4 Na.", "The formation energy is relative to bcc Na, bcc V, O₂ molecules, H₂ molecules and F₂ molecules.", "The relaxed crystal is itself among the listed phases, one from the Materials Project, and the Materials Project or the COD lists a sample in its space group.", "No moments survive from a start with parallel spins.", "The band gap is direct, at the zone-boundary point k = (0, 0.5, 0.5). The valence bands are as high at Γ, to within 0.01 eV. Here k is in the reciprocal axes of the conventional cell."]}, "run_times": {"relaxation_and_ground_state": ["The learned potential PET-OMat, first guess at the structure, which DFT may not use (40 atoms): 18 s on 4 vCPUs (AMD EPYC).", "r²SCAN single point, 3 runs (40 atoms): from 19 s (24 k-points, spin-polarised) to 21 s (90 k-points) on 16 vCPUs (AMD EPYC), summing to 60 s.", "r²SCAN relaxation, 3 runs (40 atoms): from 17 s (16 k-points, 8 steps) to 35 s (24 k-points, 11 steps) on 16 vCPUs (AMD EPYC), summing to 86 s.", "r²SCAN single point with band energies, 2 runs (40 atoms, 24 k-points): 26 s (bands at 41 k-points) and 28 s (bands at 59 k-points) on 16 vCPUs (AMD EPYC).", "Together these used 55 vCPU-minutes."]}}